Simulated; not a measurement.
{"formula": "Y3IrO6", "space_group": "R-3", "property": "Seebeck coefficient against doping and temperature", "of": {"carriers": "holes"}, "method": {"name": "Boltzmann equation at a constant relaxation time, on HSE06's bands with spin–orbit coupling, as our own script fitted them to its levels and r²SCAN's", "program": "The DFT code and BoltzTraP2 26.3.1", "known_error": "In our only tests with gaps over 1 eV in r²SCAN, on three oxides and TiCoSb, whose gaps reach 2.2 eV, it fell short of all 14 measured coefficients, typically by a third."}, "notes": ["Each mass is that of one parabolic band with as many holes and the same conductivity or Seebeck coefficient.", "The values without an axis are for grains of all orientations side by side.", "While one sign of carrier conducts, the coefficient depends on how the relaxation time changes with energy, and not on its length. The second set of values has scattering in proportion to the density of states, which in doped crystals missed measurements by more, nearly always falling short, and sometimes had the wrong sign.", "The highest power factor is sought among the dopings of 10¹⁷ to 10²¹ per cm³ that give the coefficient the carriers' own sign, and leave the Fermi level within 0.5 eV of the gap.", "Doping only moves the Fermi level in the static crystal's bands, which is crude at 10²¹ per cm³. Phonon drag and polarons are left out, and whether the crystal can be so doped or so heated isn't calculated.", "The remaining notes are on the crystal's structure and ground state.", "In our tests on compounds of Rh, Ir, Pd, Pt or Au with oxygen or a halogen, the gap in r²SCAN was typically 30 to 50% narrower than HSE06's, which may itself be too wide.", "With spin–orbit coupling a gap in r²SCAN is usually too narrow, so it needn't be nearer the real one than the gap without."], "caution": "Some of these results are doubtful; see the notes after them.", "structure": {"cell": {"a": 9.669, "c": 9.996}, "sites": [["Y", "18f", 0.0464, 0.267, 0.1865], ["Ir", "3a", 0, 0, 0], ["Ir", "3b", 0, 0, 0.5], ["O", "18f", 0.0305, 0.197, 0.8939], ["O", "18f", 0.0366, 0.2094, 0.4017]], "relaxed_in": "r²SCAN", "starting_structure": "a calculated one from the Alexandria database"}, "values": {"net_doping_per_cm3": [1e+18, 1e+19, 1e+20, 1e+21], "seebeck_coefficient_microvolt_per_K": {"300 K": [764, 565, 366, 157], "600 K": [766, 568, 368, 159], "900 K": [772, 573, 374, 166]}, "seebeck_coefficient_with_scattering_by_density_of_states_microvolt_per_K": {"300 K": [759, 560, 361, 152], "600 K": [765, 566, 367, 158], "900 K": [786, 587, 388, 185]}, "seebeck_coefficient_by_axis_microvolt_per_K": {"a": {"300 K": [764, 566, 366, 157], "600 K": [767, 568, 369, 159], "900 K": [775, 576, 377, 170]}, "c": {"300 K": [764, 565, 366, 156], "600 K": [766, 568, 368, 158], "900 K": [768, 570, 371, 161]}}, "conductivity_over_relaxation_time_1e18_per_ohm_m_s": {"300 K": [0.00015, 0.0015, 0.014, 0.13], "600 K": [7.2e-05, 0.00072, 0.0071, 0.062], "900 K": [4.8e-05, 0.00048, 0.0048, 0.042]}, "conductivity_over_relaxation_time_by_axis_1e18_per_ohm_m_s": {"a": {"300 K": [0.00011, 0.0011, 0.011, 0.093], "600 K": [5.4e-05, 0.00054, 0.0053, 0.046], "900 K": [3.6e-05, 0.00036, 0.0036, 0.031]}, "c": {"300 K": [0.00022, 0.0022, 0.022, 0.19], "600 K": [0.00011, 0.0011, 0.011, 0.094], "900 K": [7.3e-05, 0.00073, 0.0072, 0.063]}}, "fermi_level_below_the_valence_band_top_eV": {"300 K": [-0.22, -0.16, -0.1, -0.03], "600 K": [-0.45, -0.33, -0.21, -0.08], "900 K": [-0.68, -0.5, -0.32, -0.13]}, "conductivity_mass_in_electron_masses": {"300 K": [190, 190, 200, 220], "600 K": [390, 390, 390, 450], "900 K": [580, 580, 590, 670]}, "seebeck_mass_in_electron_masses": {"300 K": [8.1, 8.1, 8.0, 6.5], "600 K": [4.1, 4.1, 4.1, 3.3], "900 K": [2.9, 2.9, 2.8, 2.4]}, "highest_power_factor_over_relaxation_time_1e10_W_per_m_K2_s": {"300 K": 0.34, "600 K": 0.17, "900 K": 0.12}, "doping_at_that_power_factor_per_cm3": {"300 K": 6e+20, "600 K": 6e+20, "900 K": 7e+20}, "seebeck_coefficient_at_that_power_factor_microvolt_per_K": {"300 K": 212, "600 K": 207, "900 K": 206}, "gap_of_these_bands_eV": 3.64}, "ground_state": {"method": "r²SCAN", "program": "dft", "energy_above_hull_meV_per_atom": 78, "magnetic_order": "none"}, "notes_on_the_results": {"notes": ["The holes are so heavy that they may hop rather than move in bands, which the calculation assumes.", "The bands are r²SCAN's, corrected by a fit to HSE06's own levels at 36 k-points. Near the edges the fit misses a point that is left out of it by about 5 meV, on average.", "The bands have a gap of 3.64 eV, against a gap of 2.25 eV in r²SCAN with spin–orbit coupling.", "Within 0.3 eV of their top, the valence bands have maxima at the zone-boundary point k = (0.5, 0.5, 0) (one valley). Here k is in the reciprocal axes of the conventional cell. Valleys with a barrier of under 15 meV between them count as one. Where two bands cross, the interpolation can make the crossing look like a valley.", "The sums count the calculated bands' states within 1.2 eV of the band edges, with BoltzTraP2's limit on the Fermi function's argument (fd._FD_XMAX) set to 60. For the second set, our script finds the mean squared velocity at each energy in bins of 0.005 meV, on up to eight randomly shifted k-meshes.", "BoltzTraP2 interpolated the bands from 52 k-points that symmetry leaves distinct, and misses further points near the edges by about 1 meV. As a check, the sums were repeated with those further points in the interpolation, with other random shifts. That changes the given tables of Seebeck coefficients and conductivities by 5% or less, with a coefficient's size taken as at least 86 μV/K and at most 500."]}, "run_times": {"this_property": ["r²SCAN+SOC single point with band energies, 4 runs (20 atoms, 54 k-points): from 14 s (bands at 4 k-points) to 38 s (bands at 52 k-points) on 16 vCPUs (AMD EPYC), summing to 91 s.", "Gaussian-process model of a hybrid's correction to the bands, 3 runs: 1 s each on 4 vCPUs (AMD EPYC), summing to 3 s.", "HSE06+SOC single point with band energies, 5 runs (20 atoms, 3×3×3 k-mesh, bands at 6 k-points, light settings): 94 s to 1.9 min each on 32 vCPUs (AMD EPYC), summing to 8.7 min.", "BoltzTraP2, band interpolation and Boltzmann transport, 2 runs (20 atoms, 11 bands): 17 s (84 irreducible k-points) and 19 s (52 irreducible k-points) on 4 vCPUs (Intel Xeon).", "BoltzTraP2, band interpolation and search for valleys (20 atoms, 11 bands, 52 irreducible k-points): 2 s on 4 vCPUs (AMD EPYC).", "Together these used 5.1 vCPU-hours."]}}